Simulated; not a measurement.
{"series": "Tl on Ge in SiGe", "what_changes": "the dopant's concentration, and with it the shape of its ordered array", "about": "These values are gathered from the members' own records, and the series may have further members that aren't given here. A pair of members is compared in the methods that have both. The methods disagree on it if two put it in opposite orders, each by more than any stated margin, and it's otherwise too close to tell if one is within that margin. Signs are counted likewise. A percentage is null where the mean size is within the margin. Agreement between methods doesn't show that they're right.", "quantities": [{"quantity": "free electrons for each dopant, with holes negative", "methods_and_checks": ["Plane-wave PAW calculations in VASP 6.6.1 (our patched build) of ordered supercells with the undoped lattice, on r²SCAN's structures (with rVV10 in a layered host), with no spin–orbit coupling. Our own script unfolds their bands onto the host's."], "members": [{"member": "1.56% of the Ge sites (3.7×10²⁰ cm⁻³)", "r²SCAN": -1.0, "TASK": -1.0, "LAK": -1.0}, {"member": "3.12% of the Ge sites (7.3×10²⁰ cm⁻³)", "HSE06": -1.0, "r²SCAN": -1.0, "TASK": -1.0, "LAK": -1.0}, {"member": "6.25% of the Ge sites (1.5×10²¹ cm⁻³)", "note": "In HSE06, r²SCAN, TASK and LAK it mixes so much with the band that its mass is rough.", "HSE06": -1.0, "r²SCAN": -1.0, "TASK": -1.0, "LAK": -1.0}], "agreement": {"margin": 0.15, "all methods": {"on_each_member's_sign": {"agree": 3, "disagree": 0}, "on_each_pair's_order": {"agree": 0, "disagree": 0, "too_close_to_tell": 3}}, "TASK against r²SCAN": {"on_each_member's_sign": {"agree": 3, "disagree": 0}, "on_each_pair's_order": {"agree": 0, "disagree": 0, "too_close_to_tell": 3}, "mean_difference": 0.0, "mean_absolute_difference_as_percent_of_the_mean_size": 0.0, "mean_absolute_difference_in_changes_between_members_as_percent_of_their_mean_size": null}, "LAK against r²SCAN": {"on_each_member's_sign": {"agree": 3, "disagree": 0}, "on_each_pair's_order": {"agree": 0, "disagree": 0, "too_close_to_tell": 3}, "mean_difference": 0.0, "mean_absolute_difference_as_percent_of_the_mean_size": 0.0, "mean_absolute_difference_in_changes_between_members_as_percent_of_their_mean_size": null}, "HSE06 against r²SCAN": {"on_each_member's_sign": {"agree": 2, "disagree": 0}, "on_each_pair's_order": {"agree": 0, "disagree": 0, "too_close_to_tell": 1}, "mean_difference": 0.0, "mean_absolute_difference_as_percent_of_the_mean_size": 0.0, "mean_absolute_difference_in_changes_between_members_as_percent_of_their_mean_size": null}}}, {"quantity": "the change in the gap between the host's band edges, at the undoped lattice, in eV", "methods_and_checks": ["Plane-wave PAW calculations in VASP 6.6.1 (our patched build) of ordered supercells with the undoped lattice, on r²SCAN's structures (with rVV10 in a layered host), with no spin–orbit coupling. Our own script unfolds their bands onto the host's. None of these functionals has the carriers' dynamical screening, which narrows a real doped crystal's gap, and only the hybrid has part of their exchange. The gap's narrowing by carriers missed our check: for Si in β-Ga₂O₃ and Zn in GaAs, HSE06 gave only about 12% of that inferred from measurements, and the meta-GGAs about 5%. For 11 isovalent dopants in tetrahedral hosts and In₂O₃, HSE06's change of gap, with the lattice free, always had the measured sign, and a median error of 0.02 eV, or 18% (15 to 34% in the meta-GGAs). It missed our check on the differences between one host's dopants. The array's shape matters. For 147 dopants in two shapes of cell, scaled to one concentration, r²SCAN's change of gap differed by a median of 0.012 eV (28% of it), and for one in ten by over 0.04 eV, or more than its own size. The edges are the host's own, at Γ and at 0.83 of the way from Γ to X, and each is the mean of any states that the dopant splits, at one k-point of the cell. Its own states, a split-off one or another valley may lie further into the gap."], "members": [{"member": "1.56% of the Ge sites (3.7×10²⁰ cm⁻³)", "r²SCAN": -0.106, "TASK": -0.117, "LAK": -0.123}, {"member": "3.12% of the Ge sites (7.3×10²⁰ cm⁻³)", "HSE06": -0.16, "r²SCAN": -0.136, "TASK": -0.152, "LAK": -0.156}, {"member": "6.25% of the Ge sites (1.5×10²¹ cm⁻³)", "note": "In HSE06, r²SCAN, TASK and LAK it mixes so much with the band that its mass is rough.", "HSE06": -0.219, "r²SCAN": -0.194, "TASK": -0.224, "LAK": -0.221}], "agreement": {"margin": 0.01, "all methods": {"on_each_member's_sign": {"agree": 3, "disagree": 0}, "on_each_pair's_order": {"agree": 3, "disagree": 0}}, "TASK against r²SCAN": {"on_each_member's_sign": {"agree": 3, "disagree": 0}, "on_each_pair's_order": {"agree": 3, "disagree": 0}, "mean_difference": -0.019, "mean_absolute_difference_as_percent_of_the_mean_size": 13.1, "mean_absolute_difference_in_changes_between_members_as_percent_of_their_mean_size": 21.6}, "LAK against r²SCAN": {"on_each_member's_sign": {"agree": 3, "disagree": 0}, "on_each_pair's_order": {"agree": 3, "disagree": 0}, "mean_difference": -0.0213, "mean_absolute_difference_as_percent_of_the_mean_size": 14.7, "mean_absolute_difference_in_changes_between_members_as_percent_of_their_mean_size": 11.4}, "HSE06 against r²SCAN": {"on_each_member's_sign": {"agree": 2, "disagree": 0}, "on_each_pair's_order": {"agree": 1, "disagree": 0}, "mean_difference": -0.0245, "mean_absolute_difference_as_percent_of_the_mean_size": 14.8, "mean_absolute_difference_in_changes_between_members_as_percent_of_their_mean_size": 1.7}}}, {"quantity": "the change in the gap once the lattice is free, in eV", "methods_and_checks": ["Plane-wave PAW calculations in VASP 6.6.1 (our patched build) of ordered supercells with the undoped lattice, on r²SCAN's structures (with rVV10 in a layered host), with no spin–orbit coupling. Our own script unfolds their bands onto the host's. None of these functionals has the carriers' dynamical screening, which narrows a real doped crystal's gap, and only the hybrid has part of their exchange. The gap's narrowing by carriers missed our check: for Si in β-Ga₂O₃ and Zn in GaAs, HSE06 gave only about 12% of that inferred from measurements, and the meta-GGAs about 5%. For 11 isovalent dopants in tetrahedral hosts and In₂O₃, HSE06's change of gap, with the lattice free, always had the measured sign, and a median error of 0.02 eV, or 18% (15 to 34% in the meta-GGAs). It missed our check on the differences between one host's dopants. The array's shape matters. For 147 dopants in two shapes of cell, scaled to one concentration, r²SCAN's change of gap differed by a median of 0.012 eV (28% of it), and for one in ten by over 0.04 eV, or more than its own size. The edges are the host's own, at Γ and at 0.83 of the way from Γ to X, and each is the mean of any states that the dopant splits, at one k-point of the cell. Its own states, a split-off one or another valley may lie further into the gap. To that is added the undoped host's change of gap, in r²SCAN, under the strain that would free the doped cell."], "members": [{"member": "1.56% of the Ge sites (3.7×10²⁰ cm⁻³)", "r²SCAN": -0.099, "TASK": -0.11, "LAK": -0.116}, {"member": "3.12% of the Ge sites (7.3×10²⁰ cm⁻³)", "HSE06": -0.147, "r²SCAN": -0.123, "TASK": -0.139, "LAK": -0.142}, {"member": "6.25% of the Ge sites (1.5×10²¹ cm⁻³)", "note": "In HSE06, r²SCAN, TASK and LAK it mixes so much with the band that its mass is rough.", "HSE06": -0.194, "r²SCAN": -0.169, "TASK": -0.198, "LAK": -0.195}], "agreement": {"margin": 0.01, "all methods": {"on_each_member's_sign": {"agree": 3, "disagree": 0}, "on_each_pair's_order": {"agree": 3, "disagree": 0}}, "TASK against r²SCAN": {"on_each_member's_sign": {"agree": 3, "disagree": 0}, "on_each_pair's_order": {"agree": 3, "disagree": 0}, "mean_difference": -0.0187, "mean_absolute_difference_as_percent_of_the_mean_size": 14.3, "mean_absolute_difference_in_changes_between_members_as_percent_of_their_mean_size": 25.7}, "LAK against r²SCAN": {"on_each_member's_sign": {"agree": 3, "disagree": 0}, "on_each_pair's_order": {"agree": 3, "disagree": 0}, "mean_difference": -0.0207, "mean_absolute_difference_as_percent_of_the_mean_size": 15.9, "mean_absolute_difference_in_changes_between_members_as_percent_of_their_mean_size": 12.9}, "HSE06 against r²SCAN": {"on_each_member's_sign": {"agree": 2, "disagree": 0}, "on_each_pair's_order": {"agree": 1, "disagree": 0}, "mean_difference": -0.0245, "mean_absolute_difference_as_percent_of_the_mean_size": 16.8, "mean_absolute_difference_in_changes_between_members_as_percent_of_their_mean_size": 2.2}}}, {"quantity": "the Fermi level's depth into the valence band, in eV", "methods_and_checks": ["Plane-wave PAW calculations in VASP 6.6.1 (our patched build) of ordered supercells with the undoped lattice, on r²SCAN's structures (with rVV10 in a layered host), with no spin–orbit coupling. Our own script unfolds their bands onto the host's. The rise of the absorption edge, or of the Fermi level over the valence edge, missed our check: for 10 donors in oxides and GaN, HSE06's was always above the measured one, by a median of 0.24 eV, or 82%, and the meta-GGAs' by 0.23 to 0.29 eV. It had the right order in 39 of the 41 pairs of one lab's samples that differ by over 0.05 eV. Between two shapes of cell, for 120 donors and acceptors in r²SCAN, the dopant's effect on the Fermi level differed by a median of 0.006 eV (2% of its depth), and for one in ten by over 0.04 eV (9%). Its effect on the mass differed by under 4% of the mass for nine in ten."], "members": [{"member": "1.56% of the Ge sites (3.7×10²⁰ cm⁻³)", "r²SCAN": 0.183, "TASK": 0.202, "LAK": 0.174}, {"member": "3.12% of the Ge sites (7.3×10²⁰ cm⁻³)", "HSE06": 0.272, "r²SCAN": 0.274, "TASK": 0.303, "LAK": 0.26}, {"member": "6.25% of the Ge sites (1.5×10²¹ cm⁻³)", "note": "In HSE06, r²SCAN, TASK and LAK it mixes so much with the band that its mass is rough.", "HSE06": 0.4, "r²SCAN": 0.404, "TASK": 0.444, "LAK": 0.385}], "agreement": {"margin": 0.03, "all methods": {"on_each_member's_sign": {"agree": 3, "disagree": 0}, "on_each_pair's_order": {"agree": 3, "disagree": 0}}, "TASK against r²SCAN": {"on_each_member's_sign": {"agree": 3, "disagree": 0}, "on_each_pair's_order": {"agree": 3, "disagree": 0}, "mean_difference": 0.0293, "mean_absolute_difference_as_percent_of_the_mean_size": 10.2, "mean_absolute_difference_in_changes_between_members_as_percent_of_their_mean_size": 9.5}, "LAK against r²SCAN": {"on_each_member's_sign": {"agree": 3, "disagree": 0}, "on_each_pair's_order": {"agree": 3, "disagree": 0}, "mean_difference": -0.014, "mean_absolute_difference_as_percent_of_the_mean_size": 4.9, "mean_absolute_difference_in_changes_between_members_as_percent_of_their_mean_size": 4.5}, "HSE06 against r²SCAN": {"on_each_member's_sign": {"agree": 2, "disagree": 0}, "on_each_pair's_order": {"agree": 1, "disagree": 0}, "mean_difference": -0.003, "mean_absolute_difference_as_percent_of_the_mean_size": 0.9, "mean_absolute_difference_in_changes_between_members_as_percent_of_their_mean_size": 1.5}}}, {"quantity": "the holes' optical mass, in free electron masses", "methods_and_checks": ["Plane-wave PAW calculations in VASP 6.6.1 (our patched build) of ordered supercells with the undoped lattice, on r²SCAN's structures (with rVV10 in a layered host), with no spin–orbit coupling. Our own script unfolds their bands onto the host's. The masses missed our check against measured plasma energies: for 10 pairs of host and dopant, HSE06's median error was 32%, and the meta-GGAs' 19 to 34%. In HSE06, Mo in In₂O₃ got no mass, and counts as a miss. P in Ge was within 1%, Sn in In₂O₃ about 10% too light, C in GaAs 45% too heavy, and Nb in SrTiO₃ 65% too light. Two labs' masses for Al in ZnO themselves differ by a factor of 1.8. Between two shapes of cell, for 120 donors and acceptors in r²SCAN, the dopant's effect on the Fermi level differed by a median of 0.006 eV (2% of its depth), and for one in ten by over 0.04 eV (9%). Its effect on the mass differed by under 4% of the mass for nine in ten."], "members": [{"member": "1.56% of the Ge sites (3.7×10²⁰ cm⁻³)", "r²SCAN": 0.312, "TASK": 0.287, "LAK": 0.339}, {"member": "3.12% of the Ge sites (7.3×10²⁰ cm⁻³)", "HSE06": 0.32, "r²SCAN": 0.317, "TASK": 0.294, "LAK": 0.337}, {"member": "6.25% of the Ge sites (1.5×10²¹ cm⁻³)", "note": "In HSE06, r²SCAN, TASK and LAK it mixes so much with the band that its mass is rough.", "HSE06": 0.342, "r²SCAN": 0.345, "TASK": 0.32, "LAK": 0.363}], "agreement": {"margin": 0.03, "all methods": {"on_each_member's_sign": {"agree": 3, "disagree": 0}, "on_each_pair's_order": {"agree": 0, "disagree": 0, "too_close_to_tell": 3}}, "TASK against r²SCAN": {"on_each_member's_sign": {"agree": 3, "disagree": 0}, "on_each_pair's_order": {"agree": 1, "disagree": 0, "too_close_to_tell": 2}, "mean_difference": -0.0243, "mean_absolute_difference_as_percent_of_the_mean_size": 7.5, "mean_absolute_difference_in_changes_between_members_as_percent_of_their_mean_size": null}, "LAK against r²SCAN": {"on_each_member's_sign": {"agree": 3, "disagree": 0}, "on_each_pair's_order": {"agree": 0, "disagree": 0, "too_close_to_tell": 3}, "mean_difference": 0.0217, "mean_absolute_difference_as_percent_of_the_mean_size": 6.7, "mean_absolute_difference_in_changes_between_members_as_percent_of_their_mean_size": null}, "HSE06 against r²SCAN": {"on_each_member's_sign": {"agree": 2, "disagree": 0}, "on_each_pair's_order": {"agree": 0, "disagree": 0, "too_close_to_tell": 1}, "mean_difference": 0.0, "mean_absolute_difference_as_percent_of_the_mean_size": 0.9, "mean_absolute_difference_in_changes_between_members_as_percent_of_their_mean_size": null}}}, {"quantity": "the holes' optical mass over that of the undoped host's rigid bands with as many, less one, in %", "methods_and_checks": ["Plane-wave PAW calculations in VASP 6.6.1 (our patched build) of ordered supercells with the undoped lattice, on r²SCAN's structures (with rVV10 in a layered host), with no spin–orbit coupling. Our own script unfolds their bands onto the host's. Between two shapes of cell, for 120 donors and acceptors in r²SCAN, the dopant's effect on the Fermi level differed by a median of 0.006 eV (2% of its depth), and for one in ten by over 0.04 eV (9%). Its effect on the mass differed by under 4% of the mass for nine in ten."], "members": [{"member": "1.56% of the Ge sites (3.7×10²⁰ cm⁻³)", "r²SCAN": 7.0, "TASK": 8.0, "LAK": 10.0}, {"member": "3.12% of the Ge sites (7.3×10²⁰ cm⁻³)", "HSE06": 1.0, "r²SCAN": 2.0, "TASK": 2.0, "LAK": 3.0}, {"member": "6.25% of the Ge sites (1.5×10²¹ cm⁻³)", "note": "In HSE06, r²SCAN, TASK and LAK it mixes so much with the band that its mass is rough.", "HSE06": -1.0, "r²SCAN": 1.0, "TASK": 1.0, "LAK": 1.0}], "agreement": {"margin": 8.0, "all methods": {"on_each_member's_sign": {"agree": 0, "disagree": 0, "too_close_to_tell": 3}, "on_each_pair's_order": {"agree": 0, "disagree": 0, "too_close_to_tell": 3}}, "TASK against r²SCAN": {"on_each_member's_sign": {"agree": 0, "disagree": 0, "too_close_to_tell": 3}, "on_each_pair's_order": {"agree": 0, "disagree": 0, "too_close_to_tell": 3}, "mean_difference": 0.333, "mean_absolute_difference_as_percent_of_the_mean_size": null, "mean_absolute_difference_in_changes_between_members_as_percent_of_their_mean_size": null}, "LAK against r²SCAN": {"on_each_member's_sign": {"agree": 0, "disagree": 0, "too_close_to_tell": 3}, "on_each_pair's_order": {"agree": 0, "disagree": 0, "too_close_to_tell": 3}, "mean_difference": 1.33, "mean_absolute_difference_as_percent_of_the_mean_size": null, "mean_absolute_difference_in_changes_between_members_as_percent_of_their_mean_size": null}, "HSE06 against r²SCAN": {"on_each_member's_sign": {"agree": 0, "disagree": 0, "too_close_to_tell": 2}, "on_each_pair's_order": {"agree": 0, "disagree": 0, "too_close_to_tell": 1}, "mean_difference": -1.5, "mean_absolute_difference_as_percent_of_the_mean_size": null, "mean_absolute_difference_in_changes_between_members_as_percent_of_their_mean_size": null}}}, {"quantity": "the lattice's mean linear strain over the dopants' density, in Å³", "methods_and_checks": ["r²SCAN in VASP 6.6.1 (our patched build): the stress of an ordered supercell, relaxed at the undoped lattice, over the host's stiffness. Against measured lattices, for 17 dopants in Si, Ge, diamond, GaAs, GaSb and two oxides, the median error in the strain over the dopants' density was 0.25 Å³, or 9%, with every sign right, which passed our check. In those oxides, Nb's in SrTiO₃ was 1% too large, and Sn's in In₂O₃ 37% too small. It has no layered host."], "members": [{"member": "1.56% of the Ge sites (3.7×10²⁰ cm⁻³)", "r²SCAN": 3.87}, {"member": "3.12% of the Ge sites (7.3×10²⁰ cm⁻³)", "r²SCAN": 3.85}, {"member": "6.25% of the Ge sites (1.5×10²¹ cm⁻³)", "note": "In HSE06, r²SCAN, TASK and LAK it mixes so much with the band that its mass is rough.", "r²SCAN": 3.74}]}]}